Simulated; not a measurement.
{"step": "cyclo[C(CHC)CHCHCHCH]* → cyclo[C(CHC)CCHCHCH]* + H*", "face": "Ru(0001)", "about": "Part of a network of reactions for the thermal atomic layer deposition of Ru on itself. The slab was cut from the crystal at rev-vdW-DF2's lattice (a = 2.711, c = 4.276 Å), and is 6.4 Å thick, with its lowest 50% of atoms held. In rev-vdW-DF2's tests of this slab with Cl, CO and an adatom, a finer k-mesh than the energies' moved an energy of adsorption by up to 0.01 eV (0.5%), a wider cell (where the site was the same) by 0.01 eV (0.6%), and more held layers by 0.07 eV (3.3%), where the percentages are of those energies' mean size.", "method": "Plane-wave PAW DFT in our DFT code. rev-vdW-DF2 made the structures and vibrations, from starts that learned potentials proposed, and r²SCAN+rVV10, optB88-vdW and RPBE are single points on those structures. optB88-vdW is close kin to rev-vdW-DF2, so their agreement shows little, and RPBE has no dispersion, so it binds large fragments too weakly. A star marks what is adsorbed. Each fragment is alone in its cell on a clean face, where a film that grows is crowded and rough. Energies are electronic, with no zero-point energy unless they say so. The slab is Ru64, with its lowest 32 atoms held, in a cell of 1.02 nm² by 22.5 Å, with a dipole correction. Its k-mesh is 2×2 shifted for structures and 3×3 shifted for energies, which are extrapolated from a Gaussian smearing of 0.2 eV. Each energy had a search for lower electronic states. rev-vdW-DF2's also tested for a magnet, and the other methods have spin only where it found one. Wavenumbers are with the slab held still, so by the reduced mass the stretch of a bond to one of its atoms is too low, by up to about half where that atom is much the lighter. Reactants and products are each at their lowest found, and apart, from runs that aren't among those timed here. Atoms count as bonded within 1.22 times the sum of their covalent radii plus 0.1 Å, and hollows of different stacking aren't told apart.", "search": "The learned potential PET-MAD began 18 scans and 40 guesses with the bonds half made, and refined the lowest, which it also tried at 24 other places. Another learned potential climbed from 32 copies of the lowest tops. DFT tried 2 of the lowest paths, and a lower one may exist. Moves between sites and conformers are taken to be faster than the step. One calculator jumped between all these structures, which is the likely cause of any warning on its trajectory's energy.", "known_errors": ["Against 15 barriers of small molecules on Ru, Rh, Ir and NiAl, derived from measurements (three are those of functionals that match molecular beams, one of them RPBE), the mean absolute error was 0.41 eV (46% of the mean size) in rev-vdW-DF2, 0.50 (55%) in r²SCAN+rVV10, 0.35 (39%) in optB88-vdW and 0.16 (18%) in RPBE. On average rev-vdW-DF2 put the 7 from the gas 0.56 eV (77%) too low, the 5 splittings on the surface 0.29 eV (31%) too low and the 3 recombinations 0.28 eV (22%) too high. In rev-vdW-DF2, 29 differences between them of over 0.2 eV (0.87 on average) were 58% off, and 86% had the right sign. So rev-vdW-DF2 missed our pass mark (0.2 eV and 25%, with differences under 50% off and 85% right in sign). RPBE met it. Trends between faces are barely tested. No measured case had a halogen, a precursor or a large ligand, or was on Mo or a silicide.", "A random 162 steps were searched again on PET-MAD alone, about three times as hard and from another seed. In rev-vdW-DF2 its top was over 0.1 eV lower (about 14% of a typical barrier) in 24, and that much higher in 11. Only 10 of the lower ones were converged saddles that lead to the products, and those were at most 0.5 eV lower.", "As a test of the program alone, VASP made r²SCAN+rVV10 single points on the same structures for 1099 steps of smaller fragments without spin. Its barriers differed from our DFT code's by a mean 0.004 eV (0.6% of their mean size), and by at most 0.03."], "outcome": "The top is a saddle that was converged on DFT's forces, with a negative curvature along its mode. DFT relaxations from its two sides gave the structures before and after it. Those could stop at 0.05 eV/Å, so either may be a shelf and no true minimum.", "top_above_the_reactants_eV": {"rev-vdW-DF2": 1.23, "r²SCAN+rVV10": 1.31, "optB88-vdW": 1.31, "RPBE": 1.31, "range": "0.08 eV, 6% of their mean size (0.08 eV without RPBE)"}, "reaction_energy_eV": {"rev-vdW-DF2": 0.57, "r²SCAN+rVV10": 0.58, "optB88-vdW": 0.67, "RPBE": 0.64, "range": "0.10 eV, 16% of their mean size (0.10 eV without RPBE)", "signs": "agree"}, "rates": {"about": "By transition-state theory, at kT/h over the highest in free energy of the top and the two sides, with no tunnelling, diffusion or count of equivalent paths. Where two fragments meet, a constant is per site, and is to be multiplied by both coverages. The adsorbate's atoms vibrate harmonically on a rigid slab, with imaginary modes and those under 50 cm⁻¹ raised to that, which understates the entropy of what is loosely bound.", "°C": [200, 300, 400], "forward": {"rev-vdW-DF2_zero_point_change_to_the_top_eV": -0.2, "rev-vdW-DF2_prefactor_over_the_top_at_300_°C_per_s": "5.8e+12", "log10_rate_constant_per_s": {"rev-vdW-DF2": [1.7, 3.7, 5.1], "r²SCAN+rVV10": [0.8, 3.0, 4.5], "optB88-vdW": [0.8, 3.0, 4.5], "RPBE": [0.8, 3.0, 4.5], "range": [0.9, 0.7, 0.6], "range_without_RPBE": [0.9, 0.7, 0.6]}}, "backward": {"rev-vdW-DF2_zero_point_change_to_the_top_eV": -0.04, "rev-vdW-DF2_prefactor_over_the_top_at_300_°C_per_s": "1.3e+13", "log10_rate_constant_per_s": {"rev-vdW-DF2": [6.4, 7.7, 8.5], "r²SCAN+rVV10": [5.7, 7.1, 8.0], "optB88-vdW": [6.7, 7.9, 8.7], "RPBE": [6.3, 7.6, 8.4], "range": [1.0, 0.8, 0.7], "range_without_RPBE": [1.0, 0.8, 0.7]}}}, "in_rev-vdW-DF2": {"apart": {"cyclo[C(CHC)CHCHCHCH]*": "C to 3 Ru; C to 1 Ru (×5)", "cyclo[C(CHC)CCHCHCH]*": "C to 3 Ru (×2); C to 1 Ru (×5)", "H*": "H to 3 Ru"}, "along_the_path": {"before": {"eV_against_the_top_on_the_structures_mesh": -1.27, "parting_C11–H12_Å": 1.09, "bonded": "C to 3 Ru; C to 1 Ru (×5)"}, "top": {"eV_against_the_top_on_the_structures_mesh": 0.0, "parting_C11–H12_Å": 1.68, "bonded": "C to 3 Ru; C to 1 Ru (×5); C to 2 Ru; H to 1 Ru"}, "after": {"eV_against_the_top_on_the_structures_mesh": -0.5, "parting_C11–H12_Å": 2.75, "bonded": "C to 3 Ru; C to 1 Ru (×5); C to 2 Ru; H to 3 Ru"}}, "at_the_top": {"bonds_to_the_slab_Å": {"C1–Ru(s)": [2.0, 2.05, 2.08], "C2–Ru(s)": [2.19], "C4–Ru(s)": [2.18], "C5–Ru(s)": [2.35], "C7–Ru(s)": [2.39], "C9–Ru(s)": [2.16], "C11–Ru(s)": [2.05, 2.31], "H12–Ru(s)": [1.67]}, "own_bonds_Å": {"C1–C2": 1.44, "C2–C4": 1.5, "C4–C5": 1.45, "C5–C7": 1.46, "C7–C9": 1.48, "C4–C11": 1.47, "C9–C11": 1.48}, "bader_charge_e": -1.06, "bader_charges_e": {"C1": -0.51, "C2": -0.09, "C4": -0.09, "C5": -0.11, "C7": -0.12, "C9": -0.13, "C11": -0.22}, "work_function_eV": {"clean": 5.3, "with_it": 4.55}, "d_band_centre_of_the_bonded_atoms_when_clean_eV": -1.46, "largest_move_of_a_slab_atom_Å": 0.18, "wavenumbers_cm-1": "846i 137 164 232 247 331 359 407 437 474 500 518 558 575 670 680 722 767 780 841 892 923 977 1029 1118 1144 1177 1215 1255 1273 1335 1770 3016 3034 3043 3065", "structure_Å": "C1 0.00 0.00 1.28; C2 -0.40 1.15 2.05; H3 0.27 1.58 2.81; C4 -1.81 1.64 2.05; C5 -3.08 0.97 2.22; H6 -3.18 -0.07 2.55; C7 -4.18 1.92 2.21; H8 -5.08 1.74 2.81; C9 -3.59 3.27 2.05; H10 -3.92 4.12 2.65; C11 -2.17 3.03 1.72; H12 -1.16 4.37 1.79; Ru(s) -1.29 -0.87 0.03; Ru(s) 1.51 -0.79 0.14; Ru(s) 0.16 1.62 -0.01; Ru(s) -2.54 1.53 0.01; Ru(s) -5.27 1.56 0.11; Ru(s) -3.93 3.90 0.00; Ru(s) -1.22 3.97 0.17"}}, "run_times": ["a search for a fragment's poses with the learned potential PET-MAD (76 atoms): 251 s on 16 vCPUs (AMD EPYC).", "a search for a step's saddles with the learned potential PET-MAD (76 atoms): 413 s on 16 vCPUs (AMD EPYC).", "rev-vdW-DF2 search for a saddle and its ends in our DFT code, with the learned potential PET-MAD choosing the steps (76 atoms): 427 s on 16 vCPUs (AMD EPYC).", "rev-vdW-DF2 relaxation of a slab in our DFT code (64 atoms): 29 s on 16 vCPUs (AMD EPYC).", "rev-vdW-DF2 single point on a slab in our DFT code, with a search for lower electronic states, 3 runs (64 to 76 atoms): 16 to 310 s each on 16 vCPUs (AMD EPYC).", "r²SCAN+rVV10 single point on a slab in our DFT code, with a search for lower electronic states, 2 runs (64 to 76 atoms): 122 to 130 s each on 16 vCPUs (AMD EPYC).", "optB88-vdW single point on a slab in our DFT code, with a search for lower electronic states, 2 runs (64 to 76 atoms): 32 to 45 s each on 16 vCPUs (AMD EPYC).", "RPBE single point on a slab in our DFT code, with a search for lower electronic states, 2 runs (64 to 76 atoms): 24 to 34 s each on 16 vCPUs (AMD EPYC).", "searches for saddles and their ends with a learned potential, and not DFT (76 atoms): 11 s on one shared H100.", "rev-vdW-DF2 force constants of an adsorbate by finite differences in our DFT code, 2 runs (76 atoms): 379 to 542 s each on 16 vCPUs (AMD EPYC)."]}